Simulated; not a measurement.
{"subject": "Diffusion of one Mg adatom at an A step (with a square microfacet) of Re(0001)", "series": ["Adatoms at an A step (with a square microfacet) of Re(0001), in which the adatom changes", "Mg adatoms at an A step (with a square microfacet) of metals' close-packed faces, in which the substrate's metal changes"], "substrate": "The cell has Re₁₀₈ and one adatom, in 8.25 × 19.58 Å at 90°, and is 24.9 Å high. It was cut from the hcp crystal (a = 2.752 Å in r²SCAN+rVV10, and r²SCAN+rVV10's c/a of 1.618), with close-packed rows along x, and its lowest 54 atoms are held. The slab is the vicinal (1 0 -1 8) face, whose straight steps have no kinks and lie only four or five rows apart. The clean slab was relaxed in each semilocal method, also from one random shake, which found nothing lower by over 0.02 eV. No other reconstruction was tried, whatever the real face does.", "method": {"r²SCAN+rVV10": "Plane-wave PAW in the DFT code, with a cutoff of 450 eV (the middle of a smooth one), 4 × 2 k-points shifted off Γ, Gaussian smearing of 0.15 eV extrapolated to zero, and a dipole correction. Sites and saddles were run without spin, unless a test of each found a lower magnetic state. Each site and saddle is converged to 0.03 eV/Å on DFT's own forces, and each saddle's DFT curvature along its path is negative or nearly zero, unless a doubt says otherwise. Forces had an SCF tolerance of 1e-6 eV an atom, which is looser than the default. Each energy had the default, and the program's search for lower electronic states.", "PBEsol": "Converged in the same way at its own lattice constant (-0.0%), with a cutoff of 420 eV. Its points began at r²SCAN+rVV10's, and it had no search of its own for other sites or paths.", "RPBE": "Converged in the same way at its own lattice constant (+1.2%), with a cutoff of 420 eV. Its points began at r²SCAN+rVV10's, and it had no search of its own for other sites or paths.", "search": "The learned potential PET-MAD-S v1.6.0 and then PET-OMAD-S v1.0.0, corrected to this case's 34 r²SCAN+rVV10 points, proposed the structures. From 17 unlike places it found 5 sites and traced 4 paths between sites, and 1 exchange with one surface atom, of which DFT followed the lowest if it came within about 0.6 eV of the hops. Every energy here is DFT's, but which sites a saddle joins, and the stability of each point in other directions, rest on that corrected potential. An exchange that DFT didn't follow can still end far below the adatom's lowest site.", "left_out": "The energies have no zero-point or thermal part, and no spin–orbit coupling. The cell is neutral, and the surface has no defects but those named."}, "known_errors": ["Against 5 measured barriers along steps, r²SCAN+rVV10's median error is 35% (0.27 eV), and against 10 measured Ehrlich–Schwoebel barriers it is 0.15 eV (120% of their mean size), with 0.68 eV the worst. PBEsol's are 39% and 136%, and RPBE's 30% and 98%. Always guessing the median measured value would err by 18% and 0.05 eV (44%), so both miss our marks. It was noticed afterwards that one measured descent probably counts from a trap at the step's brink. Counted so, r²SCAN+rVV10's median error falls to 0.10 eV (85%), which still misses. Real steps have kinks, at which descent can be easier. On flat faces, mostly of metals, r²SCAN+rVV10's barriers have a median error of 26% against 87 measurements, which misses our mark of 20%.", "Against 26 measured adsorption energies of metal atoms, nearly all on metals, r²SCAN+rVV10's median error is 26% (0.53 eV; always guessing the measured median gives 15%), and it binds too strongly in 21. That misses our mark of 10%.", "A harder search from other starts, begun on another potential, was made for 7 random cases of this sort (1 slower one had not ended, and may do worse). It changed none of 27 barriers by over 0.03 eV, and 1 more had a value in only one of the searches. Rearranged structures are only met by chance, and it met one over 0.1 eV below the usual search's lowest in none of those cases.", "In 4 random cases at steps, one more layer with a finer k-mesh and more vacuum changed barriers by a mean of 0.02 eV (4% of their mean size) and at most 0.05 eV, and adsorption energies by a mean of 0.01 eV (1% or less of their mean size) and at most 0.01 eV. It changed one case's Ehrlich–Schwoebel barriers by more, from +0.09 to -0.06 eV by a hop, and from -0.07 to -0.16 by exchange. Wider terraces weren't tried. "], "meanings": "An adsorption energy is from the clean slab and the free atom, and is negative where the atom binds. The terrace's hop runs along the step, between the first and second rows behind the edge's own. A barrier for descending counts from the lowest site at the brink, or from the terrace's if the brink has none. An Ehrlich–Schwoebel barrier is the descent's saddle less that of the terrace's hop. In an exchange the adatom takes the place of an atom of the edge, and pushes it out to the step's foot. Exchange on the terrace and along the foot isn't covered, though on some (100) faces it is the terrace's easier move.", "energies_eV": {"barrier for hopping on the terrace": {"r²SCAN+rVV10": 0.081, "PBEsol": 0.07, "RPBE": 0.07}, "barrier for hopping along the step's foot": {"r²SCAN+rVV10": 0.274, "PBEsol": 0.264, "RPBE": 0.257}, "barrier for descending by a hop": {"r²SCAN+rVV10": 0.475, "PBEsol": 0.461, "RPBE": 0.39}, "Ehrlich–Schwoebel barrier, by a hop": {"RPBE": 0.332}, "adsorption energy at the step's foot": {"r²SCAN+rVV10": -3.012, "PBEsol": -2.898, "RPBE": -2.275}}, "agreement_between_methods": ["The barrier for hopping along the step's foot spans 0.017 eV among these 3 methods, or 6% of their mean size.", "The adsorption energy at the step's foot spans 0.737 eV among these 3 methods, or 27% of their mean size.", "They agree on the sign of each energy that more than one of them gives."], "rates_per_second": {"about": "At 25, 100, 250 and 400 °C, for crossing one copy of that saddle from the site that its barrier counts from, by transition-state theory with no tunnelling or recrossing. Every method takes r²SCAN+rVV10's prefactors, which treat the adatom alone, on a held slab, as a quantum harmonic oscillator. The prefactors haven't been checked against measurements, and an error of 0.1 eV in a barrier changes a rate 49-fold at 25 °C and 5.6-fold at 400 °C.", "hopping on the terrace": {"prefactor": "2.6e12, 2.6e12, 2.6e12, 2.6e12 (from vibrations of 3.1, 3.3 and 8.1 THz at the site, and 3.8 and 8.1 THz across the saddle)", "note": "The barrier is under 3 kT from 25 °C in PBEsol and RPBE, and from 100 °C in r²SCAN+rVV10. The motion is then no longer by separate hops, and the rate is only a scale.", "r²SCAN+rVV10": "1.1e11, 2.1e11, 4.4e11, 6.5e11", "PBEsol": "1.7e11, 3.0e11, 5.6e11, 7.9e11", "RPBE": "1.7e11, 3.0e11, 5.6e11, 7.9e11", "fastest_over_slowest": "1.5, 1.4, 1.3, 1.2"}, "hopping along the step's foot": {"prefactor": "5.1e12, 5.0e12, 5.0e12, 5.0e12 (from vibrations of 4.0, 5.6 and 7.6 THz at the site, and 4.3 and 7.9 THz across the saddle)", "r²SCAN+rVV10": "1.2e8, 1.0e9, 1.1e10, 4.4e10", "PBEsol": "1.7e8, 1.4e9, 1.4e10, 5.2e10", "RPBE": "2.3e8, 1.7e9, 1.7e10, 5.9e10", "fastest_over_slowest": "1.9, 1.7, 1.5, 1.3"}, "descending by a hop": {"prefactor": "3.3e12, 3.2e12, 3.2e12, 3.2e12 (from vibrations of 3.0, 3.3 and 7.8 THz at the site, and 3.5 and 7.0 THz across the saddle)", "r²SCAN+rVV10": "3.1e4, 1.2e6, 8.6e7, 8.9e8", "PBEsol": "5.3e4, 1.9e6, 1.2e8, 1.1e9", "RPBE": "8.4e5, 1.8e7, 5.6e8, 3.9e9", "fastest_over_slowest": "27, 14, 6.6, 4.3"}}, "sites_and_saddles_in_r²SCAN+rVV10": {"terrace site": {"nearest_neighbours_A": "1 Re at 2.75, 2 Re at 2.76", "distance_beyond_the_edge's_row_A": -3.86, "height_over_the_edge's_row_A": 2.33, "most_displaced_atom_of_the_slab": "Re, by 0.06 Å", "adatom's_Bader_charge_e": 1.17, "adatom's_Hirshfeld_moment_muB": 0.0, "change_in_the_work_function_eV": -0.52, "atoms_around_the_adatom_A": "Mg 0.00 0.00 0.00; Re 0.01 2.04 -1.84; Re -1.40 -0.34 -2.35; Re 1.41 -0.34 -2.35; Re -2.74 1.98 -1.86; Re 2.75 1.98 -1.86; Re 0.01 -2.63 -2.92"}, "saddle on the terrace": {"energy_over_the_terrace_site_eV": 0.081, "nearest_neighbours_A": "2 Re at 2.69, 1 Re at 3.12", "distance_beyond_the_edge's_row_A": -3.39, "height_over_the_edge's_row_A": 2.36, "most_displaced_atom_of_the_slab": "Re, by 0.06 Å", "adatom's_Bader_charge_e": 1.15, "adatom's_Hirshfeld_moment_muB": 0.0, "change_in_the_work_function_eV": -0.53, "adatom's_rough_share_of_the_motion_along_the_path": 0.98, "atoms_around_the_adatom_A": "Mg 0.00 0.00 0.00; Re -0.88 1.58 -1.99; Re 0.55 -0.81 -2.50; Re 1.88 1.52 -1.97; Re -2.21 -0.77 -2.47; Re 0.51 3.83 -1.53; Re 3.28 -0.78 -2.50"}, "site at the brink": {"energy_over_the_terrace_site_eV": 0.033, "nearest_neighbours_A": "2 Re at 2.76, 1 Re at 2.78", "distance_beyond_the_edge's_row_A": -1.5, "height_over_the_edge's_row_A": 2.31, "most_displaced_atom_of_the_slab": "Re, by 0.07 Å", "adatom's_Bader_charge_e": 1.13, "adatom's_Hirshfeld_moment_muB": 0.0, "change_in_the_work_function_eV": -0.5, "atoms_around_the_adatom_A": "Mg 0.00 0.00 0.00; Re -1.41 -0.34 -2.35; Re 1.41 -0.34 -2.35; Re 0.00 2.05 -1.89; Re -2.71 1.97 -1.90; Re 2.72 1.97 -1.90; Re 0.00 -2.62 -2.87"}, "saddle of the descent by a hop": {"energy_over_the_terrace_site_eV": 0.508, "nearest_neighbours_A": "2 Re at 2.75", "distance_beyond_the_edge's_row_A": 0.91, "height_over_the_edge's_row_A": 2.2, "most_displaced_atom_of_the_slab": "Re, by 0.05 Å", "adatom's_Bader_charge_e": 0.94, "adatom's_Hirshfeld_moment_muB": 0.0, "change_in_the_work_function_eV": -0.5, "adatom's_rough_share_of_the_motion_along_the_path": 0.99, "atoms_around_the_adatom_A": "Mg 0.00 0.00 0.00; Re 1.41 -0.40 -2.32; Re -1.41 -0.40 -2.32; Re 0.00 -2.68 -2.80; Re -1.39 1.68 -3.89; Re 1.39 1.68 -3.89"}, "site at the step's foot": {"nearest_neighbours_A": "2 Re at 2.85, 1 Re at 2.87, 2 Re at 2.89", "distance_beyond_the_edge's_row_A": 2.52, "height_over_the_edge's_row_A": 0.34, "most_displaced_atom_of_the_slab": "Re, by 0.07 Å", "adatom's_Bader_charge_e": 1.38, "adatom's_Hirshfeld_moment_muB": 0.0, "change_in_the_work_function_eV": -0.24, "atoms_around_the_adatom_A": "Mg 0.00 0.00 0.00; Re -1.44 -0.31 -2.44; Re 1.44 -0.31 -2.44; Re 0.00 2.00 -2.06; Re -1.36 -2.39 -0.88; Re 1.36 -2.39 -0.88; Re -2.74 2.02 -2.09; Re 2.75 2.02 -2.09; Re 0.00 -2.67 -3.07"}, "saddle along the step's foot": {"energy_over_the_terrace_site_eV": -0.344, "nearest_neighbours_A": "1 Re at 2.67, 1 Re at 2.88, 2 Re at 2.99", "distance_beyond_the_edge's_row_A": 2.85, "height_over_the_edge's_row_A": 0.27, "most_displaced_atom_of_the_slab": "Re, by 0.11 Å", "adatom's_Bader_charge_e": 1.32, "adatom's_Hirshfeld_moment_muB": 0.0, "change_in_the_work_function_eV": -0.28, "adatom's_rough_share_of_the_motion_along_the_path": 0.97, "atoms_around_the_adatom_A": "Mg 0.00 0.00 0.00; Re 0.00 -0.69 -2.58; Re 0.00 -2.74 -0.88; Re -1.38 1.66 -2.07; Re 1.38 1.66 -2.07; Re -2.75 -0.63 -2.47; Re 2.75 -0.63 -2.47; Re -2.72 -2.70 -0.91; Re 2.72 -2.70 -0.91"}}, "clean_surface": {"work_function_eV": {"r²SCAN+rVV10": 4.76, "PBEsol": 4.76, "RPBE": 4.5}}, "free_atom": {"moment_muB": {"r²SCAN+rVV10": 0.0, "PBEsol": 0.0, "RPBE": 0.0}}, "run_times": ["r²SCAN+rVV10 relaxation of a bulk metal in the DFT code (2 atoms): 15 s on 8 vCPUs (AMD EPYC).", "r²SCAN+rVV10 relaxation of a clean slab (108 atoms): 1,430 s on 16 vCPUs (Intel Xeon).", "search for sites and paths on the learned potential PET-MAD-S v1.6.0 (109 atoms): 466 s on 8 vCPUs (AMD EPYC).", "r²SCAN+rVV10 single points that steer the search in the DFT code, 5 runs (109 atoms): 12 to 26 s each on one H100.", "search for sites and paths on the learned potential PET-OMAD-S v1.0.0, corrected to the DFT points so far, 4 runs (109 atoms): 128 to 379 s each on 8 vCPUs (AMD EPYC, Intel Xeon).", "r²SCAN+rVV10 points that settle a minimum, and its search for lower states, in the DFT code, 4 runs (109 atoms): 56 to 76 s each on one H100.", "r²SCAN+rVV10 points that settle a saddle, and its search for lower states, in the DFT code, 3 runs (109 atoms): 67 to 71 s each on one H100.", "r²SCAN+rVV10 single point of a clean slab, with the search for lower states, in the DFT code (108 atoms): 2,062 s on 16 vCPUs (Intel Xeon).", "r²SCAN+rVV10 states of a free atom in the DFT code (1 atoms): 36 s on 8 vCPUs (AMD EPYC).", "r²SCAN+rVV10 single points for the adatom's vibrations in the DFT code, 6 runs (109 atoms): 28 to 38 s each on one H100.", "PBEsol relaxation of a bulk metal in the DFT code (2 atoms): 9 s on 8 vCPUs (AMD EPYC).", "PBEsol relaxation of a clean slab, 2 runs (108 atoms): 100 to 880 s each on 16 vCPUs (Intel Xeon 6975P-C).", "PBEsol single point of a clean slab, with the search for lower states, in the DFT code (108 atoms): 758 s on 16 vCPUs (Intel Xeon).", "PBEsol states of a free atom in the DFT code (1 atoms): 6 s on 8 vCPUs (AMD EPYC).", "PBEsol points that settle a minimum, and its search for lower states, in the DFT code, 3 runs (109 atoms): 30 to 37 s each on one H100.", "PBEsol points that settle a saddle, and its search for lower states, in the DFT code, 3 runs (109 atoms): 35 to 48 s each on one H100.", "RPBE relaxation of a bulk metal in the DFT code (2 atoms): 8 s on 8 vCPUs (AMD EPYC).", "RPBE relaxation of a clean slab, 2 runs (108 atoms): 94 to 1,008 s each on 16 vCPUs (Intel Xeon, Intel Xeon 6975P-C).", "RPBE single point of a clean slab, with the search for lower states, in the DFT code (108 atoms): 627 s on 16 vCPUs (Intel Xeon).", "RPBE states of a free atom in the DFT code (1 atoms): 7 s on 8 vCPUs (AMD EPYC).", "RPBE points that settle a minimum, and its search for lower states, in the DFT code, 3 runs (109 atoms): 38 to 49 s each on one H100.", "RPBE points that settle a saddle, and its search for lower states, in the DFT code, 3 runs (109 atoms): 41 to 43 s each on one H100."]}